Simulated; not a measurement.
{"formula": "YScMn2Si2", "space_group": "P4mm", "property": "magnetocrystalline anisotropy and orbital moments", "method": {"name": "r²SCAN with spin–orbit coupling, in the projected form, by second variation, summed by tetrahedra, without the spins' canting", "program": "dft", "known_error": "On 20 ferromagnetic metals in our tests, given their measured structures and orders, it had the measured easy direction for 16 and the anisotropy constant within a factor of two for 10, but another order can reverse its sign. r²SCAN has no unique form for spins that can tilt. On 60 random magnets with small cells, in the DFT code but with smearing, older PAW data and coarser k-meshes, the spin–orbit part in its multicollinear form, which we trust less, differed from the projected form's by a median of 21%, and had the other sign for 6."}, "notes": ["These values belong to the calculated collinear order, which may well not be the real one, and another order would have others.", "In the calculated order, spins are opposed in all of the Mn–Mn pairs at 2.78 Å and in none at 3.93 Å. The real crystal's pattern can be another.", "The anisotropy is for 0 K, and includes the dipolar energy. We haven't tested the orbital moments against measurements.", "The remaining notes are on the crystal's structure and ground state.", "r²SCAN can give a metal moments that are too large, or that the real one lacks, and can choose the wrong order.", "r²SCAN's large moments on Mn made several metals' volumes over 5% too large in our tests."], "values": {"anisotropy_constant_MJ_per_m3": 0.27, "anisotropy_energy_meV_per_magnetic_atom": 0.091, "easy_axis": "c", "direction_is_clear_of_the_k_point_error": true, "orbital_moments_μB": {"spins along c": {"Mn": 0.009}, "spins along a": {"Mn": 0.014}}}, "structure": {"cell": {"a": 3.932, "c": 7.008}, "sites": [["Y", "1a", 0, 0, 0], ["Sc", "1b", 0.5, 0.5, 0.3105], ["Mn", "2c", 0.5, 0, 0.6439], ["Si", "1a", 0, 0, 0.4182], ["Si", "1b", 0.5, 0.5, 0.8716]], "relaxed_in": "r²SCAN", "starting_structure": "a calculated one from the Open Quantum Materials Database"}, "ground_state": {"method": "r²SCAN", "program": "dft", "energy_above_hull_meV_per_atom": 33, "magnetic_order": "antiferromagnetic"}, "notes_on_the_results": {"notes": ["Spin–orbit coupling is added to the collinear state by second variation. In r²SCAN the spin moments within atomic spheres are Mn ±3.45 μB.", "The easy axis is c. Spins at right angles to it, along a, cost 0.091 meV per magnetic atom more, so K = 0.270 MJ/m³, to within about 0.028 from the k-points and how they are summed.", "In meV per magnetic atom, the energy along a less that along c is made of +0.023 from spin–orbit coupling in second variation with smearing, +0.002 from removing the smearing and +0.066 from the dipolar fields between the atoms (without a sample's shape). Half the change in each element's spin–orbit energy is Y +0.034, Sc +0.001, Mn −0.012, Si −0.001. That splits what two elements cause together equally between them, and would add up to the first part if second order were exact.", "Orbital moments are means over a site's atoms, projected on orthogonalised (Löwdin) atomic orbitals, in second variation, and positive where parallel to the atom's spin.", "The dipolar part is summed over the spin density of the run without spin–orbit coupling. It leaves out each atom's field on itself, taking an atom to be all the points that lie nearest to it. With touching spheres as the atoms, it would be +0.065 meV per magnetic atom, in place of +0.066.", "In its projected form, r²SCAN sees the spin density only along the direction that is being tested, so a tilt of the spins away from that direction has no exchange field. Symmetry lets the spins cant when they lie along some of these directions. The projected form leaves out the energy of that canting, which can exceed the whole anisotropy, and reverse its sign.", "The finest k-mesh has 3,456 points. The directions' energies are summed on it by tetrahedra, which have no smearing but converge more slowly with the k-mesh. The density, the spin and orbital moments and the elements' shares have a Gaussian smearing of 0.1 eV. The PAW data and the cutoff, of 528 eV, are the defaults of the DFT code."]}, "run_times": {"this_property": ["r²SCAN single point (6 atoms, 432 k-points, spin-polarised): 25 s on 4 vCPUs (Intel Xeon).", "NumPy and SciPy, dipolar sum over the spin density: 3 s on 4 vCPUs (Intel Xeon).", "r²SCAN single point with force-theorem magnetic anisotropy, continued from the converged state (6 atoms, 432 k-points, 3,456-point k-mesh for the non-self-consistent bands, spin-polarised): 3.1 min on 4 vCPUs (Intel Xeon).", "Together these used 14 vCPU-minutes."]}}